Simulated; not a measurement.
{"formula": "Cu3NbS4", "space_group": "P-43m", "property": "lattice thermal conductivity", "of": {"temperature_K": 300}, "method": {"name": "the phonons' Boltzmann equation with three-phonon, four-phonon and isotope scattering, and wave-like tunnelling between branches, on forces from r²SCAN", "program": "The DFT code, phono3py 4.13 and FourPhonon 1.3, with our own scripts for the force constants", "known_error": "In our test of r²SCAN near 300 K on 44 crystals that are bonded in three dimensions, it lay typically 13% above single crystals' measured values and 50% above polycrystals', and one in ten was off by a factor of 2."}, "notes": ["The conductivity is a mean over directions, for the perfect lattice as it is at 0 K, whether or not that survives to this temperature.", "The force constants were fitted to the forces in 78 randomly displaced supercells, with Born charges found by perturbation theory with r²SCAN.", "The strongest bonds set the cubic forces' share, which says little of a loosely held atom.", "The carriers' medians are weighted by the heat that each mode carries, and that of the free path needn't be the product of the other two. These medians follow whichever modes still carry the heat, so more scattering can raise them.", "Branches are counted from the lowest at each wavevector.", "The phonons' mesh has 1,331 wavevectors, and a listed mode's share of the heat is that of all its equivalent wavevectors together. The modes nearest Γ also stand for the longer waves that the mesh misses, so their shares, and those of the lowest frequencies, depend on the mesh.", "Tunnelling between branches is in the conductivity, and is left out of the shares of the heat and of the medians.", "The grains' walls are taken to scatter every phonon.", "Wavevectors q are in the reciprocal axes of the conventional cell.", "The remaining notes are on the crystal's structure and ground state.", "r²SCAN puts Cu's and Ag's filled d levels too high, so such a compound's gap is typically 0.6 to 1.1 eV too narrow, and can close."], "values": {"conductivity_W_per_m_K": 4.3, "isotopically_pure_conductivity_W_per_m_K": 4.3, "conductivity_in_100_nm_grains_W_per_m_K": 2.5, "frequency_below_which_heat_is_carried_in_100_nm_grains_cm-1": {"50%": 53, "90%": 130}, "percent_of_heat_by_the_lowest_three_branches_in_100_nm_grains": 83, "lattice_thermal_diffusivity_mm2_per_s": 2.3, "isochoric_heat_capacity_MJ_per_m3_K": 1.81, "heat_carriers": {"median_free_path_nm": 52, "median_speed_km_per_s": 2.2, "median_lifetime_ps": 19, "percent_of_heat_capacity_that_carries_half_the_heat": 0.75}, "frequency_below_which_heat_is_carried_cm-1": {"50%": 41, "90%": 78}, "percent_of_heat_by_frequency_cm-1": {"0 to 20": 15, "20 to 40": 34, "40 to 60": 31, "60 to 80": 11, "80 to 100": 3, "100 to 120": 0, "120 to 140": 1, "140 to 160": 2, "over 160": 3}, "percent_of_heat_by_branch": {"1": 30, "2": 32, "3": 27, "4": 3, "5": 1, "6": 1, "7 to 24": 6}, "modes_that_carry_the_most_heat": [{"branch": 3, "at": "q = (1/11, 0, 0)", "equivalent_wavevectors": 6, "frequency_cm-1": 27, "speed_km_per_s": 4.7, "lifetime_ps": 64, "percent_of_heat": 7.0}, {"branch": 1, "at": "q = (1/11, 0, 0)", "equivalent_wavevectors": 6, "frequency_cm-1": 12, "speed_km_per_s": 2.2, "lifetime_ps": 250, "percent_of_heat": 6.0}, {"branch": 2, "at": "q = (1/11, 0, 0)", "equivalent_wavevectors": 6, "frequency_cm-1": 12, "speed_km_per_s": 2.2, "lifetime_ps": 250, "percent_of_heat": 6.0}, {"branch": 3, "at": "q = (1/11, 1/11, 0)", "equivalent_wavevectors": 12, "frequency_cm-1": 33, "speed_km_per_s": 4.0, "lifetime_ps": 35, "percent_of_heat": 4.9}, {"branch": 2, "at": "q = (1/11, 1/11, 0)", "equivalent_wavevectors": 12, "frequency_cm-1": 25, "speed_km_per_s": 3.0, "lifetime_ps": 58, "percent_of_heat": 4.5}, {"branch": 2, "at": "q = (2/11, 1/11, 0)", "equivalent_wavevectors": 24, "frequency_cm-1": 33, "speed_km_per_s": 3.0, "lifetime_ps": 27, "percent_of_heat": 3.3}, {"branch": 3, "at": "q = (2/11, 1/11, 0)", "equivalent_wavevectors": 24, "frequency_cm-1": 53, "speed_km_per_s": 3.7, "lifetime_ps": 16, "percent_of_heat": 3.0}, {"branch": 1, "at": "q = (1/11, 1/11, 0)", "equivalent_wavevectors": 12, "frequency_cm-1": 17, "speed_km_per_s": 2.2, "lifetime_ps": 65, "percent_of_heat": 2.7}], "heat_capacity_weighted_anharmonic_linewidth_percent_of_frequency": 2.4, "cubic_forces_at_classical_thermal_displacements_percent_of_harmonic": 17, "four_phonon_percent_of_heat_carrying_phonons_scattering": 9, "tunnelling_percent_of_conductivity": 3}, "measured": ["Measured: thermal conductivity 2.71 W/(m K) (polycrystal, 323 K, laser flash)."], "structure": {"cell": {"a": 5.485}, "sites": [["Cu", "3c", 0, 0.5, 0.5], ["Nb", "1b", 0.5, 0.5, 0.5], ["S", "4e", 0.2568, 0.2568, 0.2568]], "relaxed_in": "r²SCAN", "starting_structure": "a measured one from the Crystallography Open Database"}, "ground_state": {"method": "r²SCAN", "program": "dft", "energy_above_hull_meV_per_atom": 0, "magnetic_order": "none"}, "notes_on_the_results": {"notes": ["The conductivity would be 11% higher without four-phonon scattering, and 1% lower in the relaxation-time approximation.", "Our own correction for the longest sound waves, which phono3py's mesh samples poorly, gives 13% of the conductivity.", "Tunnelling isn't calculated again for the mean values without four-phonon scattering, with one isotope of each element and in grains, but is held at 0.12 W/(m K).", "By the fitted force constants, the lowest optical mode at Γ is 87 cm⁻¹, with 91% of its kinetic energy on Cu; and the lowest mode of the waves that double the cell, at M, is 44 cm⁻¹, with 74% of its kinetic energy on Cu and 26% on S.", "A separate calculation of its harmonic spectrum, by frozen waves, found no imaginary mode at its own wavevectors."]}, "run_times": {"this_property": ["Drawing of randomly displaced supercells: 1 s on 4 vCPUs (Intel Xeon).", "r²SCAN single point, 48 runs: from 9 s (40 atoms, 9 k-points) to 26 s (40 atoms, 12 k-points) on 16 vCPUs, summing to 10 min.", "r²SCAN single point, 34 runs: from 11 s (24 atoms, 9 k-points) to 44 s (32 atoms, 12 k-points) on 4 vCPUs (AMD EPYC), summing to 14 min.", "r²SCAN DFPT permittivity and Born charges with their ground state (8 atoms, 5×5×5 k-mesh, further k-points of its own for the field's response): 14 s on 4 vCPUs (AMD EPYC).", "phono3py and FourPhonon, phonon Boltzmann transport with three-phonon scattering and randomly sampled four-phonon processes, after a fit of force constants to given forces (8 atoms, 1,331 three-phonon q-points): 88 s on 16 vCPUs (AMD EPYC).", "Together these used 4.2 vCPU-hours."]}}